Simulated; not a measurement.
{"formula": "PaP2O6F2", "space_group": "P-3m1", "property": "band gap", "method": {"name": "HSE06, without phonons or spin–orbit coupling", "program": "dft", "known_error": "We have no test on such magnets, and in our tests on four magnetic dioxides of actinides HSE06 missed the measured gap by 0.3 eV on average."}, "notes": ["The least direct gap is taken within one spin.", "Spin–orbit coupling, which is left out, splits a partly filled f shell, and may change this gap markedly.", "The remaining notes are on the crystal's structure and ground state.", "Few compounds of Pa have been made, so a missing competing phase is likelier than usual.", "A partly filled 5f shell has several states in r²SCAN, and a calculation can end in one that is up to 0.1 eV per atom above the lowest, with another gap and another ranking of the magnetic orders.", "r²SCAN puts the filled 5f levels of protactinium too high and the empty ones too low, so the real gap may be much wider than r²SCAN's, as it was by 1.5 to 2 eV in our tests of three dioxides.", "r²SCAN+rVV10 can choose the wrong magnetic order, or give one to a crystal that really has none."], "caution": "The crystal's structure or ground state is in some doubt; see the notes after the results.", "values": {"band_gap_eV": 3.57, "gap_type": "indirect, but nearly direct", "valence_top_at": "K", "conduction_bottom_at": "L", "least_direct_gap_eV": 3.6, "least_direct_gap_at": "M", "band_gap_with_spin_orbit_eV": null, "sizes_of_the_largest_moments_within_atomic_spheres_μB": {"Pa": 0.81}}, "structure": {"cell": {"a": 5.823, "c": 5.169}, "sites": [["Pa", "1a", 0, 0, 0], ["P", "2d", "1/3", "2/3", 0.3136], ["O", "6i", 0.1886, 0.8114, 0.2369], ["F", "2d", "1/3", "2/3", 0.6146]], "relaxed_in": "r²SCAN+rVV10", "starting_structure": "a calculated one, made by putting other elements into a structure from the Materials Project or the Crystallography Open Database and relaxing it with the learned potential PET-OMat"}, "ground_state": {"method": "r²SCAN+rVV10", "program": "dft", "energy_above_hull_meV_per_atom": 12, "band_gap_eV": 1.39, "band_gap_with_spin_orbit_eV": 1.18, "magnetic_order": "ferromagnetic", "kind_of_order_is_decided_in_this_method": false}, "notes_on_the_results": {"notes": ["Both edges belong to the majority spin.", "HSE06 with spin–orbit coupling isn't set up here for magnets. The change that the coupling makes in r²SCAN+rVV10 would leave a gap of 3.36 eV, but what it does to this partly filled shell there needn't hold in HSE06.", "The remaining notes are on the crystal's structure and ground state.", "The crystal's relaxation moved far from the starting structure.", "The ground state's moments on protactinium are the spins alone, without the orbital moments that spin–orbit coupling brings. The real moments on protactinium, and their order, may be quite different, or they may vanish.", "The magnetic order is undecided, since the lowest states are too close to rank with confidence.", "The gap depends on the order: in r²SCAN+rVV10 and on the same k-points, another state, with opposed spins and no net moment, has a gap that is 0.09 eV wider."]}, "run_times": {"this_property": ["HSE06 single point with band energies, 2 runs (11 atoms, 48 k-points, bands at 1 k-point, spin-polarised): 31 to 41 s each on 16 vCPUs (AMD EPYC).", "PBEsol+U single point, 2 runs (11 atoms, 18 k-points, spin-polarised): 5 s each on 4 vCPUs (AMD EPYC).", "PBEsol+U search for the lowest filling of the orbitals (11 atoms, 18 k-points, spin-polarised, light settings): 11 s on 4 vCPUs (AMD EPYC).", "Together these used 21 vCPU-minutes."]}}